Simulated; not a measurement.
{"guest": "O", "face": "W(100)", "about": "O in place of W, from the face inwards. That bears on whether it gathers at the face of a growing film of W, or is buried in it.", "method": "Plane-wave PAW DFT in VASP 6.6.1, with its usual datasets at 450 eV. rev-vdW-DF2 made the structures, from the proposals of the learned potential PET-MAD. RPBE, BEEF-vdW and r²SCAN+rVV10 are single points on those, with all lengths scaled to each one's own lattice. The face is an ideal one, in a small cell with no other defect, and energies are electronic unless they say otherwise. The slab is W56, 9.4 Å thick with its lowest 16 atoms held, in a cell of 0.81 nm² by 23 Å. Its k-mesh is 3×3 for structures and 4×4 shifted for energies, which are extrapolated from a Gaussian smearing of 0.2 eV, and have a dipole correction. The slab's runs have no spin, and each state was tested for a magnet from one start in rev-vdW-DF2. Against rev-vdW-DF2's, lengths are +0.8% in RPBE, +0.5% in BEEF-vdW, -0.1% in r²SCAN+rVV10. The guest is counted from H2O less H2, in the gas, and the atom that it replaces from solid W.", "search": "One W atom was replaced in each of 4 of its planes. At each site, PET-MAD relaxed 32 starts up to 1.5 Å off the site, and DFT the lowest one or two that stayed within 2.4 Å of it and left the other atoms on theirs. Any structure in which whole planes of the film had slid was set aside, even if lower, since these values are for the unfaulted film. The guest may be lower between the atoms, on top of the face, or where a neighbour has filled the site, none of which is sought here, and nor is any barrier.", "known_errors": ["Our check against measurements, mostly quoted ones, had only lone atoms in pure metals, with no halogen and only two on a lattice site. It added the interstitials' zero-point energies. For the deepest H's energy against the enthalpy of solution in the bulk, in 14 cases (H), rev-vdW-DF2 was off by a mean 0.11 eV (24% of their mean size), and by 21% in the changes between them, which met our mark. The first figure is 42% in RPBE, 52% in BEEF-vdW and 23% in r²SCAN+rVV10. For the face's state against the deepest, beside the enthalpy of segregation, in 15 cases (C, S, Si and H), rev-vdW-DF2 was off by a mean 0.29 eV (23% of their mean size), and by 56% in the changes between them, which missed our mark. The first figure is 25% in RPBE, 25% in BEEF-vdW and 30% in r²SCAN+rVV10. Those on a lattice site were off by 0.70 eV (50%) and 0.75 eV (79%), against measurements that we had marked beforehand as weak.", "In random samples, the differences between a case's states and tops moved by a mean 0.01 eV (1% of their mean size) and at most 0.10 eV, in 174 cases, with two more k-points each way in rev-vdW-DF2. Lone atoms' formation energies then moved by a mean 0.01 eV (1% of their mean size) and at most 0.14 eV, in 171 cases. The Bader charges' grid wasn't tested.", "Our DFT code, a second code with its own datasets, differed on the energies between states and tops by a mean 0.02 eV (1% of their mean size) and at most 0.14 eV, in 122 cases, and in r²SCAN+rVV10 by a mean 0.02 eV (1% of their mean size) and at most 0.15 eV, in 122 cases. It didn't repeat the formation energies.", "On lattice sites, a larger slab moved those differences in rev-vdW-DF2 by a mean 0.11 eV (13% of their mean size) and at most 0.53 eV, in 18 cases, and the formation energies by a mean 0.09 eV (5% of their mean size) and at most 0.59 eV, in 20 cases.", "Between the atoms, a larger slab moved those differences in rev-vdW-DF2 by a mean 0.08 eV (4% of their mean size) and at most 0.37 eV, in 9 cases, and the formation energies by a mean 0.05 eV (4% of their mean size) and at most 0.20 eV, in 9 cases.", "With three times the starts, on the same potential, 1 of 119 states and 1 of 15 tops were new or over 0.05 eV lower."], "sites": [{"site_under_the_outermost_atoms_Å": 0.0, "the_guest_lies": "beside or over the vacancy, rather than in it", "formation_energy_eV": {"rev-vdW-DF2": -0.89, "RPBE": -0.46, "BEEF-vdW": -0.69, "r²SCAN+rVV10": -0.8, "range": "0.43 eV, 61% of their mean size", "signs": "agree"}, "energy_over_that_at_4.6_Å_eV": {"rev-vdW-DF2": -4.13, "RPBE": -4.25, "BEEF-vdW": -4.37, "r²SCAN+rVV10": -4.42, "range": "0.29 eV, 7% of their mean size", "signs": "agree"}, "in_rev-vdW-DF2": {"move_off_the_site_Å": 1.68, "height_over_the_clean_face's_outermost_atoms_Å": 0.0, "nearest_neighbours_Å": {"W": [2.01, 2.08, 2.08]}, "bader_charge_e": -1.08, "largest_move_of_a_film_atom_Å": 0.41, "it_and_its_neighbours_Å": "O 0.00 0.00 0.00; W 1.43 -1.41 0.02; W -1.07 -1.17 -1.35; W 1.18 1.05 -1.36"}}, {"site_under_the_outermost_atoms_Å": 1.5, "the_guest_lies": "beside or over the vacancy, rather than in it", "formation_energy_eV": {"rev-vdW-DF2": 0.66, "RPBE": 1.1, "BEEF-vdW": 0.98, "r²SCAN+rVV10": 0.97, "range": "0.44 eV, 47% of their mean size", "signs": "agree"}, "energy_over_that_at_4.6_Å_eV": {"rev-vdW-DF2": -2.59, "RPBE": -2.69, "BEEF-vdW": -2.7, "r²SCAN+rVV10": -2.65, "range": "0.11 eV, 4% of their mean size", "signs": "agree"}, "in_rev-vdW-DF2": {"move_off_the_site_Å": 2.19, "height_over_the_clean_face's_outermost_atoms_Å": 0.72, "nearest_neighbours_Å": {"W": [2.14, 2.14, 2.14, 2.14]}, "bader_charge_e": -1.16, "largest_move_of_a_film_atom_Å": 0.61, "it_and_its_neighbours_Å": "O 0.00 0.00 0.72; W 0.00 1.93 -0.22; W 1.93 0.00 -0.21; W 0.00 -1.93 -0.22; W -1.93 0.00 -0.22"}}, {"site_under_the_outermost_atoms_Å": 3.1, "the_guest_lies": "beside or over the vacancy, rather than in it", "formation_energy_eV": {"rev-vdW-DF2": 2.88, "RPBE": 3.41, "BEEF-vdW": 3.28, "r²SCAN+rVV10": 3.22, "range": "0.53 eV, 17% of their mean size", "signs": "agree"}, "energy_over_that_at_4.6_Å_eV": {"rev-vdW-DF2": -0.36, "RPBE": -0.38, "BEEF-vdW": -0.4, "r²SCAN+rVV10": -0.41, "range": "0.05 eV, 13% of their mean size", "signs": "agree"}, "in_rev-vdW-DF2": {"move_off_the_site_Å": 1.26, "height_over_the_clean_face's_outermost_atoms_Å": -3.14, "nearest_neighbours_Å": {"W": [2.07, 2.16, 2.18, 2.22, 2.25]}, "bader_charge_e": -1.17, "largest_move_of_a_film_atom_Å": 0.61, "it_and_its_neighbours_Å": "O 0.00 0.00 -3.14; W 1.49 1.44 -3.08; W -0.89 1.29 -4.63; W 1.31 -0.92 -4.62; W -0.87 1.24 -1.52; W 1.23 -0.93 -1.51"}}, {"site_under_the_outermost_atoms_Å": 4.6, "the_guest_lies": "beside or over the vacancy, rather than in it", "formation_energy_eV": {"rev-vdW-DF2": 3.25, "RPBE": 3.79, "BEEF-vdW": 3.67, "r²SCAN+rVV10": 3.62, "range": "0.54 eV, 15% of their mean size", "signs": "agree"}, "in_rev-vdW-DF2": {"move_off_the_site_Å": 1.4, "height_over_the_clean_face's_outermost_atoms_Å": -3.25, "nearest_neighbours_Å": {"W": [2.09, 2.19, 2.19, 2.19, 2.19]}, "bader_charge_e": -1.19, "largest_move_of_a_film_atom_Å": 0.32, "it_and_its_neighbours_Å": "O 0.00 0.00 -3.25; W -0.03 0.00 -1.16; W 0.02 -2.19 -3.14; W 2.19 0.00 -3.14; W -2.19 0.00 -3.13; W 0.02 2.19 -3.14"}}], "doubts": ["Some of these results are doubtful; see the notes after them."], "notes_on_the_results": {"doubts": ["The state at 0.0 Å isn't the lowest that was found. A structure with the guest over 2.4 Å from the site lies 0.83 eV lower, in rev-vdW-DF2 on the structures' mesh, and such structures weren't sought for themselves.", "The state at 1.5 Å isn't the lowest that was found. A structure with one of the film's atoms moved by over 1.5 Å lies 2.32 eV lower, in rev-vdW-DF2 on the structures' mesh, and such structures weren't sought for themselves."]}, "run_times": ["rev-vdW-DF2 single points on a crystal at several volumes in VASP (1 atoms): 403 s on 16 vCPUs (AMD EPYC).", "RPBE single points on a crystal at several volumes in VASP (1 atoms): 21 s on 16 vCPUs (AMD EPYC).", "BEEF-vdW single points on a crystal at several volumes in VASP (1 atoms): 228 s on 16 vCPUs (Intel Xeon).", "r²SCAN+rVV10 single points on a crystal at several volumes in VASP (1 atoms): 94 s on 16 vCPUs (AMD EPYC).", "a search with the learned potential PET-MAD, 5 runs (56 atoms): 52 to 216 s each on 16 vCPUs (AMD EPYC, Intel Xeon).", "rev-vdW-DF2 relaxation of a slab in VASP, with the learned potential PET-MAD choosing the steps, 10 runs (56 atoms): 1,030 to 2,697 s each on 16 vCPUs (AMD EPYC).", "rev-vdW-DF2 single point on a slab in VASP, with Bader's charges by critic2, 5 runs (56 atoms): 825 to 1,061 s each on 16 vCPUs (AMD EPYC).", "RPBE, BEEF-vdW and r²SCAN+rVV10 single points on a slab in VASP, 5 runs (56 atoms): 4,461 to 6,086 s each on 16 vCPUs (AMD EPYC).", "rev-vdW-DF2 test for spin in VASP, 5 runs (56 atoms): 1,998 to 2,803 s each on 16 vCPUs (AMD EPYC, Intel Xeon).", "rev-vdW-DF2 relaxation of a molecule, and its single points in four functionals, in VASP, 2 runs (2 to 3 atoms): 132 to 209 s each on 16 vCPUs (AMD EPYC)."]}